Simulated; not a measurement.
{"formula": "LiPuBr5", "space_group": "C2/c", "property": "refractive index and optical absorption", "method": {"name": "r²SCAN+rVV10 by independent particles, moved to HSE06's gap, without excitons, local fields, phonons or spin–orbit coupling", "program": "dft", "known_error": "We have no test on magnets, and in our tests on 54 other crystals with direct gaps over 1.2 eV, it missed the refractive index measured below the gap by 3% on average."}, "notes": ["Spin–orbit coupling, which is left out, splits a partly filled f shell, and may change the gap and this spectrum markedly.", "The onsets share the error of HSE06's gap. We have no test on such magnets, and in our tests on four magnetic dioxides of actinides HSE06 missed the measured gap by 0.3 eV on average.", "The remaining notes are on the crystal's structure and ground state.", "A partly filled 5f shell has several states in r²SCAN, and a calculation can end in one that is up to 0.1 eV per atom above the lowest, with another gap and another ranking of the magnetic orders.", "r²SCAN puts the filled 5f levels of plutonium too high and the empty ones too low, so the real gap may be much wider than r²SCAN's, as it was by 1.5 to 2 eV in our tests of three dioxides.", "With spin–orbit coupling a gap in r²SCAN+rVV10 is usually too narrow, so it needn't be nearer the real one than the gap without.", "r²SCAN+rVV10 can choose the wrong magnetic order, or give one to a crystal that really has none."], "caution": "Some of these results are doubtful; see the notes after them.", "values": {"refractive_index_at_long_wavelengths": 1.99, "electronic_permittivity": 3.95, "refractive_index_at_589_nm": 2.3, "refractive_index_at_589_nm_by_polarisation": {"along b": 2.22, "at 44° from c": 2.23, "at 17° from a": 2.44}, "birefringence_at_long_wavelengths": 0.106, "birefringence_at_589_nm": 0.227, "abbe_number": null, "onset_of_direct_absorption_at_1_per_μm_eV": 1.97, "onset_above_band_gap_eV": 0.07, "onset_of_direct_absorption_at_10_per_μm_eV": 2.46, "direct_absorption_at_589_nm_per_μm": 3.6, "efficiency_of_an_ideal_solar_cell_0.5_μm_thick_by_direct_absorption_percent": 22.0}, "structure": {"cell": {"a": 10.691, "b": 9.275, "c": 10.554, "beta": 116.93}, "sites": [["Li", "4e", 0, 0.1332, 0.25], ["Pu", "4c", 0.25, 0.25, 0], ["Br", "4e", 0, 0.69, 0.25], ["Br", "8f", 0.1077, 0.319, 0.1495], ["Br", "8f", 0.1742, 0.0326, 0.4859]], "relaxed_in": "r²SCAN+rVV10", "starting_structure": "a calculated one from the Alexandria database"}, "ground_state": {"method": "r²SCAN+rVV10", "program": "dft", "energy_above_hull_meV_per_atom": 71, "magnetic_order": "ferromagnetic", "kind_of_order_is_decided_in_this_method": false}, "notes_on_the_results": {"notes": ["Every transition is moved up by 1.04 eV, which makes the least direct gap 1.96 eV, as in HSE06. The band gap in HSE06 is 1.90 eV, and without phonons nothing is absorbed between the two.", "The transition across r²SCAN+rVV10's least direct gap, at Γ, is forbidden or nearly so: its Kane energy 2|p|²/m is under 0.01 eV. No transition at that point up to 3.0 eV higher has a mean Kane energy of 1 eV.", "Some polarisation reaches 1 per μm at 1.96 eV, and at 2.14 eV all of them do, a spread of 0.18 eV. The first polarisation lies at 13° from a and the last at 48° from c, 82° apart.", "Up to 9 eV, the mean ε₂, smoothed by 0.1 eV, has peaks of 2.0 at 2.6 eV, 1.9 at 4.8 eV, 2.9 at 6.0 eV and 2.6 at 7.4 eV.", "Light of 589 nm lies above the direct gap, so the index there is the real part of a complex one, which we haven't tested and which can change fast with the wavelength. The mean index doesn't rise from 656 nm to 486, where it is 2.20 and 2.15, so it has no Abbe number.", "Sunlight (AM1.5G) offers 16.9 mA/cm² above the band gap of 1.90 eV, of which a film 500 nm thick on a mirror, with no reflection at its front, absorbs 15.0 by direct transitions. With only the radiative loss of a perfect absorber with that gap, a film's efficiency would be 22.0%. That is as uncertain as the absorption near the edge.", "The shift exceeds the gap that it corrects, so the strength of the absorption near the edge is uncertain. Where that absorption is strong, the index is uncertain too, even at long wavelengths. In a magnet one shift for all transitions is crude, and those within an ion's own shell, which colour many such crystals, are missing. With Pu, spin–orbit coupling could lower the edge by anything from almost nothing to about 1.2 eV, and no value from this spectrum is corrected for that. If p, d or f levels of Pu form a band edge, spin–orbit coupling mixes them, which can brighten a weak or forbidden transition, though not one that parity forbids, and can shrink the spread between polarisations. r²SCAN+rVV10 misplaces the f levels of Pu, so the transitions from or to them are unreliable.", "The remaining notes are on the crystal's structure and ground state.", "The ground state's moments on plutonium are the spins alone, without the orbital moments that spin–orbit coupling brings. The real moments on plutonium, and their order, may be quite different, or they may vanish.", "The magnetic order is undecided, since the lowest states are too close to rank with confidence.", "The gap depends on the order: in r²SCAN+rVV10 and on the same k-points, another state, with opposed spins and no net moment, has a gap that is 0.13 eV wider."]}, "run_times": {"this_property": ["HSE06 single point with band energies, 2 runs (14 atoms, 18 k-points, bands at 6 k-points, spin-polarised): 11 min each on 16 vCPUs (Intel Xeon).", "PBEsol+U single point, 2 runs (14 atoms, 9 k-points, spin-polarised): 34 s to 2.6 min each on 4 vCPUs (Intel Xeon).", "PBEsol+U search for the lowest filling of the orbitals (14 atoms, 9 k-points, spin-polarised, light settings): 6.7 min on 4 vCPUs (Intel Xeon).", "r²SCAN+rVV10 single point with independent-particle optics, 2 runs (14 atoms, 96 k-points, spin-polarised): 1.9 min (1 k-point for the optics, 48 empty bands) and 6.6 min (105 empty bands, k·p interpolation between the k-points) on 16 vCPUs (Intel Xeon).", "Together these used 8.9 vCPU-hours."]}}